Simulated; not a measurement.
{"formula": "Co2MnGa", "space_group": "Fm-3m", "property": "Bader charges", "method": {"name": "r²SCAN, with Bader's analysis of the density", "program": "our DFT code", "known_error": "In our tests on over 100 crystals, our DFT code's and VASP's mean charges of an element differed by 0.01 e in the median, and by about 0.3 e at most, in perchlorates, where our DFT code's match a calculation with all the electrons."}, "notes": ["A Bader charge is not an oxidation state: in a salt it's usually smaller, and in an alloy it also counts how the atoms share the space.", "Our own script averages the atoms' charges, and gives any maximum of the density on a bond between two like atoms of a non-metal or metalloid to those atoms.", "Electrons between the atoms, as in an electride, count as an atom's unless the density has a maximum there.", "The remaining notes are on the crystal's structure and ground state.", "r²SCAN can give a metal moments that are too large, or that the real one lacks, and can choose the wrong order."], "values": {"mean_charges_e": {"Co": -0.37, "Mn": 0.53, "Ga": 0.21}, "mean_basin_volumes_Å3": {"Co": 12.0, "Mn": 10.3, "Ga": 11.6}}, "structure": {"cell": {"a": 5.677}, "sites": [["Co", "8c", 0.25, 0.25, 0.25], ["Mn", "4a", 0, 0, 0], ["Ga", "4b", 0.5, 0.5, 0.5]], "relaxed_in": "r²SCAN", "starting_structure": "a calculated one from the Materials Project"}, "ground_state": {"method": "r²SCAN", "program": "our DFT code", "energy_above_hull_meV_per_atom": 0, "magnetic_order": "ferromagnetic"}, "run_times": {"this_property": ["Our DFT code, r²SCAN single point with Bader charges (4 atoms, 6,912 k-points, spin-polarised): 54 s on 4 vCPUs (Intel Xeon)."]}}